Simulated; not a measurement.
{"formula": "CdZnS2", "space_group": "P-4m2", "property": "point defect", "of": {"defect": "Al on Zn's site"}, "method": {"name": "HSE06 supercell at one k-point, with the atoms held where r²SCAN left them after a search in PBEsol, and corrected for its size", "program": "VASP 6.6.1, with our DFT code for the band gap and the permittivities, and pydefect 0.10.1 for the correction", "known_error": "Twenty donors' levels were 0.13 eV from measured ones on average, but the eight deeper than 0.1 eV were 0.3 off and the worst 1.2."}, "notes": ["Charges from +1 to −1 were calculated, in a supercell of 48 atoms whose images lie 10.5 Å apart. There, at one k-point, VASP relaxed seven defect structures with PBEsol, and then, with r²SCAN, the best at each charge that the defect held. A relaxation stops, often at its first step in the second functional, once it is predicted to gain under 4 meV more in the first or 8 meV in the second, and that gain is counted. One that runs out of steps may have up to 50 meV left. The size correction (after Kumagai and Oba) uses a static permittivity of 8.8 to 9.1 by axis.", "A DX centre isn't ruled out, since the search has missed that deep state of charge −1 in other such donors. Only the nearest neighbours are listed, so longer bonds may be left out.", "The remaining notes are on the crystal's structure and ground state.", "The gap in r²SCAN is typically 20 to 30% too narrow, by our tests."], "caution": "Some of these results are doubtful; see the notes after them.", "values": {"host_band_gap_eV": 2.54, "stable_charges": [1, 0], "transition_levels": [{"charges": "+1/0", "above_valence_band_eV": 2.51, "below_conduction_band_eV": 0.03, "kind": "shallow donor"}]}, "structure": {"cell": {"a": 3.953, "c": 5.709}, "sites": [["Cd", "1a", 0, 0, 0], ["Zn", "1c", 0.5, 0.5, 0.5], ["S", "2g", 0, 0.5, 0.276]], "relaxed_in": "r²SCAN", "starting_structure": "a calculated one from the Materials Project"}, "ground_state": {"method": "r²SCAN", "program": "our DFT code", "energy_above_hull_meV_per_atom": 20, "magnetic_order": "none"}, "notes_on_the_results": {"notes": ["VASP then ran HSE06 on two of the defect's structures and on the perfect cell, with the atoms held. Those are the states that were stable in r²SCAN or might become so, and the hybrid hasn't tested any other charge. The valence-band top is the perfect cell's highest level, moved by r²SCAN's step from its k-point to the true top, and the gap of 2.5 eV is HSE06's by our DFT code.", "As the Fermi level rises through the gap, the defect's charge goes from +1 to 0. (+1/0) is shallow: no deeper state of its electron was found, and a hydrogen-like model with a calculated band mass of 0.18 free-electron masses binds it by roughly 0.031 eV. No negative state was found to be stable in the gap.", "Counting from the valence-band top, the study from r²SCAN's energies, in the same gap, has (+1/0) shallow, about 0.031 eV from its own band's edge by a hydrogen-like model.", "At a charge of +1, it has 4 S at 2.28 Å, where Zn had 4 S at 2.35 Å.", "In HSE06 some of the charge is in a band at a charge of 0, so that state is left out.", "These further numbers aren't settled. A state at a charge of 0 isn't counted, since some of the charge is in a band. If it is counted, then by HSE06's own states, at +1 and 0, (+1/0) lies 0.67 eV inside the conduction band. The energy of so spread an electron depends on the cell. At its one k-point, the perfect crystal's lowest empty level lies 1.06 eV above the conduction-band bottom, and the electron gains up to 0.12 eV by exchange with itself.", "A shallow level's depth isn't the hybrid's own, since the model takes its mass and permittivity from the study in r²SCAN. HSE06 often makes so wide a gap too narrow, by a few tenths of an eV or, in the widest, by over 2 eV, so levels may lie further from one edge or both than is given, and one just inside the true gap may be missed.", "The remaining notes are on the crystal's structure and ground state.", "Another structure of this formula, one built by analogy in space group I-42d, lies 12 meV per atom below the crystal."]}, "run_times": {"this_property": ["Our DFT code, r²SCAN single point (4 atoms, 96 k-points): 2 s on 4 vCPUs (Intel Xeon).", "Our DFT code, HSE06 single point (4 atoms, 108 k-points): 6 s on 16 vCPUs (Intel Xeon).", "Our DFT code, r²SCAN single point with band energies (4 atoms, 216 k-points, bands at 4 k-points): 4 s on 4 vCPUs (Intel Xeon).", "Our DFT code, r²SCAN DFPT Γ-point phonons, permittivity and Born charges with their ground state (4 atoms, 150 k-points, 600-point k-mesh for the field's response in a reduced basis): 1.7 min on 4 vCPUs (Intel Xeon).", "pydefect, finite-size charge corrections, 7 runs: 1 to 3 s each on 4 vCPUs (AMD EPYC), summing to 17 s.", "Its runs, timed or not, include those on the perfect crystal, and the semilocal search for the defect's structures."]}}